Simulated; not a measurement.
{"formula": "CsEr6CI12", "space_group": "R-3", "property": "a calculation that gave no result", "of": {"calculation": "the dielectric response"}, "method": {"name": "the dielectric response, for the crystal as relaxed in r²SCAN+rVV10", "program": "our DFT code"}, "notes": ["Perturbation theory here doesn't take r²SCAN+rVV10 with spin. So this calculation moves atoms for the vibrations and the Born charges, and takes the electronic permittivity from HSE06, or failing that from PBEsol. It also repeats the whole in PBEsol, for comparison.", "The remaining notes are on the crystal's structure and ground state.", "Er is calculated as trivalent, with its 4f electrons held in the core, so their moment and levels are left out. Its PAW file is pslibrary's, regenerated with an added f projector that was set by agreement with VASP.", "The ground state's values with spin–orbit coupling are our DFT code's without it, plus the changes that VASP finds in r²SCAN, since our DFT code can't add it with our PAW files that hold 4f electrons in the core.", "r²SCAN+rVV10 can choose the wrong magnetic order, or give one to a crystal that really has none."], "caution": "The crystal's structure or ground state is in some doubt; see the notes after the results.", "structure": {"cell": {"a": 10.992, "c": 20.319}, "sites": [["Cs", "3a", 0, 0, 0], ["Er", "18f", 0.041, 0.2014, 0.43], ["C", "3b", 0, 0, 0.5], ["I", "18f", 0.0471, 0.241, 0.6707], ["I", "18f", 0.049, 0.2362, 0.1647]], "relaxed_in": "r²SCAN+rVV10", "starting_structure": "a measured one from the Crystallography Open Database"}, "ground_state": {"method": "r²SCAN+rVV10", "program": "our DFT code", "energy_above_hull_meV_per_atom": 3, "magnetic_order_without_4f_moments": "antiferromagnetic"}, "notes_on_the_results": {"notes": ["It was stopped before it finished.", "The remaining notes are on the crystal's structure and ground state.", "Where a spin is spread over several atoms, as here, the gap in r²SCAN+rVV10 was typically about half of HSE06's in our tests."]}, "run_times": {"this_calculation": ["Our DFT code, r²SCAN+rVV10 finite-difference Γ-point phonons with their ground state, unfinished (40 atoms, 32 k-points, spin-polarised): 9.4 h on 16 vCPUs (Intel Xeon)."]}}